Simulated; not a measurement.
{"formula": "LaInO3", "space_group": "P2_1/m", "property": "Bader charges", "method": {"name": "r²SCAN, with Bader's analysis of the density", "program": "our DFT code", "known_error": "In our tests on over 100 crystals, our DFT code's and VASP's mean charges of an element differed by 0.01 e in the median, and by about 0.3 e at most, in perchlorates, where our DFT code's match a calculation with all the electrons."}, "notes": ["A Bader charge is not an oxidation state: in a salt it's usually smaller, and in an alloy it also counts how the atoms share the space.", "Our own script averages the atoms' charges, and gives any maximum of the density on a bond between two like atoms of a non-metal or metalloid to those atoms.", "The remaining notes are on the crystal's structure and ground state.", "The gap in r²SCAN is typically 20 to 30% too narrow, by our tests."], "values": {"mean_charges_e": {"La": 2.17, "In": 1.87, "O": -1.35}, "mean_basin_volumes_Å3": {"La": 19.0, "In": 14.9, "O": 15.9}}, "structure": {"cell": {"a": 6.135, "b": 4.114, "c": 6.7, "beta": 105.23}, "sites": [["La", "2e", 0.0231, 0.25, 0.2475], ["In", "2e", 0.4919, 0.25, 0.6941], ["O", "2e", 0.1468, 0.25, 0.6531], ["O", "2e", 0.4504, 0.25, 0.3567], ["O", "2e", 0.8125, 0.25, 0.9005]], "relaxed_in": "r²SCAN", "starting_structure": "a calculated one from the Alexandria database"}, "ground_state": {"method": "r²SCAN", "program": "our DFT code", "energy_above_hull_meV_per_atom": 82, "magnetic_order": "none"}, "notes_on_the_results": {"notes": ["The remaining notes are on the crystal's structure and ground state.", "The crystal lies 82 meV per atom above another structure of this formula, a measured one (COD 2013696) in space group Pnma."]}, "run_times": {"this_property": ["Our DFT code, r²SCAN single point with Bader charges (10 atoms, 240 k-points): 18 s on 4 vCPUs (AMD EPYC)."]}}